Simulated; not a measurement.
{"formula": "CuFeCr4Se4S4", "space_group": "F-43m", "property": "band gap", "method": {"name": "HSE06, without phonons or spin–orbit coupling", "program": "dft", "known_error": "In our tests on 44 magnetic insulators of 3d metals, HSE06 missed the measured gap, mostly an edge of absorption, by 0.7 eV on average, and was usually too wide."}, "notes": ["The least direct gap is taken within one spin.", "HSE06 can open a false gap in a magnetic chalcogenide, pnictide or intermetallic compound of V, Cr, Fe, Co or Ni that is really a metal, or make a real gap far too wide: in one of our tests three times the measured one.", "The remaining notes are on the crystal's structure and ground state.", "r²SCAN's large moments can open a gap in a chalcogenide or pnictide of Fe, Co or Ni that is really a metal, as FeSe is, though a real gap may also be over twice as wide.", "r²SCAN can choose the wrong magnetic order, or give one to a crystal that really has none."], "structure": {"cell": {"a": 10.198}, "sites": [["Cu", "4a", 0, 0, 0], ["Fe", "4c", 0.25, 0.25, 0.25], ["Cr", "16e", 0.6317, 0.6317, 0.6317], ["Se", "16e", 0.3833, 0.3833, 0.3833], ["S", "16e", 0.8662, 0.8662, 0.8662]], "relaxed_in": "r²SCAN", "starting_structure": "a calculated one from the Materials Project"}, "values": {"band_gap_eV": 0.91, "gap_type": "between opposite spins", "valence_top_at": "Γ", "conduction_bottom_at": "X", "least_direct_gap_eV": 1.53, "least_direct_gap_at": "X"}, "ground_state": {"method": "r²SCAN", "program": "dft", "energy_above_hull_meV_per_atom": 22, "band_gap_eV": 0.26, "magnetic_order": "ferrimagnetic"}, "notes_on_the_results": {"notes": ["The valence top is in the minority spin, and the conduction bottom in the other."]}, "run_times": {"this_property": ["HSE06 single point with band energies (14 atoms, 3×3×3 k-mesh, bands at 4 k-points, spin-polarised): 79 s on 16 vCPUs (AMD EPYC).", "PBEsol+U single point, 4 runs (14 atoms, 2×2×2 k-mesh, spin-polarised): 11 s to 2.3 min each on 4 vCPUs (AMD EPYC), summing to 6.5 min.", "PBEsol+U search for the lowest filling of the orbitals (14 atoms, 2×2×2 k-mesh, spin-polarised, light settings): 3.3 min on 4 vCPUs (AMD EPYC).", "PBEsol+U single point, 3 runs (14 atoms, 2×2×2 k-mesh, spin-polarised): 10 to 19 s each on 4 vCPUs (AMD EPYC), summing to 40 s.", "HSE06 single point with band energies (14 atoms, 3×3×3 k-mesh, bands at 4 k-points, spin-polarised): 4.6 min on 16 vCPUs (AMD EPYC).", "Together these used 2.3 vCPU-hours."]}}